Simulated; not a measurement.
{"formula": "Sc2ZrSn", "space_group": "P4/mmm", "property": "Bader charges", "method": {"name": "r²SCAN, with Bader's analysis of the density", "program": "our DFT code", "known_error": "In our tests on over 100 crystals, our DFT code's and VASP's mean charges of an element differed by 0.01 e in the median, and by about 0.3 e at most, in perchlorates, where our DFT code's match a calculation with all the electrons."}, "notes": ["A Bader charge is not an oxidation state: in a salt it's usually smaller, and in an alloy it also counts how the atoms share the space.", "Our own script averages the atoms' charges, and gives any maximum of the density on a bond between two like atoms of a non-metal or metalloid to those atoms.", "Electrons between the atoms, as in an electride, count as an atom's unless the density has a maximum there.", "The values leave out spin–orbit coupling.", "The remaining notes are on the crystal's structure and ground state.", "r²SCAN can give a metal moments that are too large, or that the real one lacks, and can choose the wrong order."], "structure": {"cell": {"a": 4.513, "c": 4.471}, "sites": [["Sc", "2e", 0, 0.5, 0.5], ["Zr", "1a", 0, 0, 0], ["Sn", "1c", 0.5, 0.5, 0]], "relaxed_in": "r²SCAN", "starting_structure": "a calculated one from the Alexandria database"}, "values": {"mean_charges_e": {"Sc": 1.1, "Zr": -0.08, "Sn": -2.13}, "mean_basin_volumes_Å3": {"Sc": 14.4, "Zr": 25.7, "Sn": 36.6}}, "ground_state": {"method": "r²SCAN", "program": "our DFT code", "energy_above_hull_meV_per_atom": 86, "magnetic_order": "ferromagnetic"}, "run_times": {"this_property": ["Our DFT code, r²SCAN single point with Bader charges (4 atoms, 2,304 k-points, spin-polarised): 1.9 min on 4 vCPUs (Intel Xeon)."]}}